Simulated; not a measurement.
{"formula": "Hf2Au6Zn", "space_group": "C2/m", "property": "relaxed structure and formation energy", "method": {"name": "r²SCAN", "program": "our DFT code", "known_error": "On alloys and other crystals with few anions or none in our tests, it missed measured formation enthalpies by 0.05 eV per atom and volumes by 1.5% on average. Its competing phases and elements may have used any of our builds. Put on one zero, their energies agreed within 0.13 meV per atom in nine of ten, but about one magnetic run in fifty ended in another state."}, "notes": ["A learned potential took the relaxation's first steps, and DFT finished it. No distortion of lower symmetry was looked for, except any that an order of spins or orbitals brings, so the crystal may be unstable against one.", "The values with spin–orbit coupling rest on a further run, with no atom moved. All the others leave it out. In our tests on six compounds, our DFT code and VASP differed by 0.01 eV per atom on average in the coupling's effect on the formation energy.", "The hull is built from a list of measured and predicted phases of these elements, in the same method. Most of those were relaxed by a learned potential and then loosely by DFT, which in a few left the potential's cell as it was.", "In our tests the cohesive energies of 22 transition metals missed by 0.4 eV per atom on average, and a compound carries its elements' errors in proportion.", "The states at the Fermi level are averaged over about 0.1 eV.", "A label such as Au1 counts that element's sites, in the structure's order.", "The formation energy is relative to hcp Hf, fcc Au and hcp Zn.", "Our list of phases has no other structure of this formula, so none was compared."], "structure": {"cell": {"a": 4.945, "b": 15.085, "c": 4.949, "beta": 119.25}, "sites": [["Hf", "4g", 0, 0.1626, 0], ["Au", "4i", 0.3294, 0, 0.1725], ["Au", "8j", 0.1675, 0.3337, 0.3311], ["Zn", "2c", 0, 0, 0.5]], "relaxed_in": "r²SCAN", "before_relaxation": {"source": "a calculated one from the Alexandria database", "space_group": "C2/m", "cell": {"a": 4.992, "b": 15.176, "c": 4.991, "beta": 119.21}, "sites": [["Hf", "4g", 0, 0.1628, 0], ["Au", "4i", 0.3274, 0, 0.1723], ["Au", "8j", 0.1671, 0.3334, 0.3304], ["Zn", "2c", 0, 0, 0.5]]}}, "values": {"formation_energy_eV_per_atom": -0.455, "energy_above_hull_meV_per_atom": 19, "cohesive_energy_eV_per_atom": 4.31, "band_gap_eV": 0.0, "states_at_fermi_level_per_eV_per_atom": 0.33, "unenhanced_sommerfeld_coefficient_mJ_per_K2_per_mol_of_atoms": 0.77, "density_g_per_cm3": 16.54, "volume_Å3_per_atom": 17.89, "magnetic_order": "none", "formation_energy_with_spin_orbit_eV_per_atom": -0.48, "band_gap_with_spin_orbit_eV": 0.0, "states_at_fermi_level_with_spin_orbit_per_eV_per_atom": 0.34, "dimensions_of_bonding": 3, "is_polar": false, "nearest_neighbours_Å": {"Au–Zn": 2.8, "Hf–Au": 2.83}, "neighbours": {"Hf": "10 Au at 2.83 to 2.95 Å, 2 Zn at 3.48 Å and 2 Hf at 3.61 Å", "Au1": "3 Zn (1 at 2.80, 1 at 2.89 and 1 at 2.90 Å), 5 Au at 2.83 to 2.93 Å and 2 Hf at 2.84 Å", "Au2": "4 Hf at 2.83 to 2.95 Å, 5 Au at 2.86 to 2.92 Å and 1 Zn at 2.89 Å", "Zn": "10 Au (2 at 2.80, 6 at 2.89 and 2 at 2.90 Å)"}, "lowest_mixture_of_other_formulas": [{"formula": "HfAu3", "space_group": "Pmmn", "share_of_atoms": 0.444, "formation_energy_eV_per_atom": -0.505, "structure_is_from": "the Materials Project"}, {"formula": "HfAu2", "space_group": "I4/mmm", "share_of_atoms": 0.333, "formation_energy_eV_per_atom": -0.596, "structure_is_from": "the Materials Project"}, {"formula": "AuZn", "space_group": "P2_13", "share_of_atoms": 0.222, "formation_energy_eV_per_atom": -0.232, "structure_is_by_analogy": true}], "energy_above_that_mixture_meV_per_atom": 19}, "notes_on_the_results": {"notes": ["The AuZn in the mixture lies 10 meV per atom below a measured form, which is in space group Pm-3m (COD 1510322).", "No lower state came from starting with parallel spins."]}, "run_times": {"relaxation_and_ground_state": ["The learned potential PET-MAD, first guess at the structure, which DFT may not use (9 atoms): 11 s on 4 vCPUs (Intel Xeon).", "Our DFT code, r²SCAN single point, 4 runs (9 atoms): from 13 s (60 k-points, spin-polarised) to 34 s (192 k-points, spin-polarised, light settings) on 4 vCPUs (AMD EPYC), summing to 85 s.", "Our DFT code, r²SCAN single point (9 atoms, 600 k-points): 15 s on 16 vCPUs (AMD EPYC).", "Our DFT code, r²SCAN relaxation (9 atoms, 256 k-points, 5 steps): 16 s on 16 vCPUs (AMD EPYC).", "Our DFT code, r²SCAN single point with band energies (9 atoms, 320 k-points, bands at 473 k-points): 17 s on 16 vCPUs (AMD EPYC).", "Our DFT code, r²SCAN single point with density of states (9 atoms, 120 k-points, 960-point k-mesh for the density of states): 11 s on 16 vCPUs (AMD EPYC).", "Our DFT code, r²SCAN+SOC single point with density of states (9 atoms, 120 k-points, 960-point k-mesh for the density of states): 65 s on 16 vCPUs (AMD EPYC).", "Together these used 39 vCPU-minutes."]}}